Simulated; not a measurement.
{"series": "The residual resistivity of CoAl (CsCl type) as it loses its order", "what_changes": "the long-range chemical order, and lastly the lattice", "about": "These values are gathered from the members' own records, and the series may have further members that aren't given here. A pair of members is compared in the methods that have both. The methods disagree on it if two put it in opposite orders, each by more than any stated margin, and it's otherwise too close to tell if one is within that margin. Signs are counted likewise. A percentage is null where the mean size is within the margin. Agreement between methods doesn't show that they're right.", "quantities": [{"quantity": "the residual resistivity, in µΩ·cm", "methods_and_checks": [{"for": ["an order of 0.91", "an order of 0.75", "an order of 0.51", "an order of 0.00"], "about": "The Kubo–Greenwood formula on plane-wave DFT in VASP, with our own extrapolation from an added scattering rate η to none, in three random supercells of about 200 sites, with their atoms at rest after relaxations by a learned potential and then PBEsol. The cells' scatter leaves a value unsure by several per cent or more, in all the methods alike, so close members' order is unsure. We didn't calculate whether a crystal would hold so much disorder. We compared about 680 of our results with about 3 defects for each 100 sites, in PBEsol, with the dilute limit by another method and program, which they needn't match exactly. In hosts with ample carriers, about 530 defects with no spin gave a median of 0.99 times that limit, with four fifths between 0.78 and 1.22 times, and all between 0.3 and 2.5. Another 70 weak scatterers, whose limit is under 5 µΩ·cm, gave 0.8 to 2.3 times, and 34 that were run with spin 0.2 to 1.9. In semimetals and other hosts with few carriers, 46 gave 0.1 to 3.3 times. That leaves out the cases that we call unresolved and ten whose guests lay in another place, and no larger amount was compared. The functionals share these errors, so their spread is no bound on them. This method narrowly passed its lab check on crystals. r²SCAN (or PBEsol, for three with moments) was off by a factor of 1.32 on average, where our limit for passing is 1.35, against the measured residual resistivities of 21 crystals with 2 to 26% of vacancies or solutes. It gave 0.6 to 1.3 times the measured value, but 3.5 times for one nitride whose perfect crystal is unstable. It put in the right order all ten pairs that differ only in amount, and whose measured values differ by over 20%. None had interstitials or exchanged atoms, and none was of NiAl, TiN, Ru, Mo, Rh or Ir."}, {"for": ["amorphous"], "about": "The Kubo–Greenwood formula on plane-wave DFT in VASP, with our own extrapolation from an added scattering rate η to none, in three glasses of about 140 atoms that a learned potential quenched, with their atoms at rest after relaxations by a learned potential and then PBEsol. The cells' scatter leaves a value unsure by several per cent or more, in all the methods alike, so close members' order is unsure. We haven't tested the size of the glass's cell, or the speed of its quench. This method missed its lab check on glasses. r²SCAN (or PBEsol, for one with moments) was off by a factor of 1.5 on average, where our limit for passing is 1.35, against the measured resistivities of 14 amorphous alloys of transition metals with Si, Al or N. It was too low for 12 of them, and sevenfold too low for the richest in Si. It also put two of Ti with Si in the wrong order, among three pairs that differ only in composition. All were of two elements, only one had N, and none had Cu, Ru, Rh, Ir, B, C, O or two transition metals."}], "members": [{"member": "an order of 0.91", "note": "Its moments began parallel, and its electrons' spins never flip. Unaligned moments or spin–orbit coupling could raise the value. r²SCAN tends to overestimate metals' moments. It rests on only 2 of the three cells. ", "PBEsol": 114.0, "r²SCAN": 108.0, "LDA": 126.0}, {"member": "an order of 0.75", "note": "Its moments began parallel, and its electrons' spins never flip. Unaligned moments or spin–orbit coupling could raise the value, perhaps severalfold, as in r²SCAN one spin conducts 8 times as well as the other. r²SCAN tends to overestimate metals' moments. The methods differ by over 30%. It rests on only 2 of the three cells.", "PBEsol": 128.0, "r²SCAN": 94.9, "LDA": 140.0}, {"member": "an order of 0.51", "note": "Its moments began parallel, and its electrons' spins never flip. Unaligned moments or spin–orbit coupling could raise the value, perhaps severalfold, as in r²SCAN one spin conducts 9 times as well as the other. r²SCAN tends to overestimate metals' moments. The methods differ by over 30%. A cell changed its shape by 4%, which a film's surroundings might not allow.", "PBEsol": 145.0, "r²SCAN": 94.4, "LDA": 152.0}, {"member": "an order of 0.00", "note": "Its moments began parallel, and its electrons' spins never flip. Unaligned moments or spin–orbit coupling could raise the value. r²SCAN tends to overestimate metals' moments. In the relaxation up to 16% of a cell's atoms on sites moved by over 0.6 Å, so the lattice has partly rebuilt itself, and the name says only how it began. A cell changed its shape by 11%, which a film's surroundings might not allow.", "PBEsol": 148.0, "r²SCAN": 130.0, "LDA": 152.0}, {"member": "amorphous", "note": "Its moments began parallel, and its electrons' spins never flip. Unaligned moments or spin–orbit coupling could raise the value. r²SCAN tends to overestimate metals' moments.", "PBEsol": 170.0, "r²SCAN": 191.0, "LDA": 167.0}], "agreement": {"margin": 2.0, "all methods": {"on_each_member's_sign": {"agree": 5, "disagree": 0}, "on_each_pair's_order": {"agree": 6, "disagree": 2, "too_close_to_tell": 2}}, "r²SCAN against PBEsol": {"on_each_member's_sign": {"agree": 5, "disagree": 0}, "on_each_pair's_order": {"agree": 7, "disagree": 2, "too_close_to_tell": 1}, "mean_difference": -17.3, "mean_absolute_difference_as_percent_of_the_mean_size": 18.3, "mean_absolute_difference_in_changes_between_members_as_percent_of_their_mean_size": 129.0}, "LDA against PBEsol": {"on_each_member's_sign": {"agree": 5, "disagree": 0}, "on_each_pair's_order": {"agree": 9, "disagree": 0, "too_close_to_tell": 1}, "mean_difference": 6.4, "mean_absolute_difference_as_percent_of_the_mean_size": 5.4, "mean_absolute_difference_in_changes_between_members_as_percent_of_their_mean_size": 28.8}}}]}